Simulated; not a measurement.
{"formula": "Ca4Pd3", "space_group": "R-3m", "property": "Bader charges", "method": {"name": "r²SCAN, with Bader's analysis of the density", "program": "our DFT code", "known_error": "In our tests on over 100 crystals, our DFT code's and VASP's mean charges of an element differed by 0.01 e in the median, and by about 0.3 e at most, in perchlorates, where our DFT code's match a calculation with all the electrons."}, "notes": ["Sites are numbered by element in the order of the structure's list, and are given only where an element's atoms differ by 0.05 e or more.", "A Bader charge is not an oxidation state: in a salt it's usually smaller, and in an alloy it also counts how the atoms share the space.", "Our own script averages the atoms' charges, and gives any maximum of the density on a bond between two like atoms of a non-metal or metalloid to those atoms.", "Electrons between the atoms, as in an electride, count as an atom's unless the density has a maximum there."], "caution": "The crystal's structure or ground state is in some doubt; see the notes after the results.", "structure": {"cell": {"a": 4.961, "c": 24.299}, "sites": [["Ca", "6c", 0, 0, 0.1246], ["Ca", "6c", 0, 0, 0.3749], ["Pd", "3a", 0, 0, 0], ["Pd", "6c", 0, 0, 0.252]], "relaxed_in": "r²SCAN", "starting_structure": "a calculated one from the Alexandria database"}, "values": {"mean_charges_e": {"Ca": 1.3, "Pd": -1.73}, "charges_of_unlike_sites_e": {"Pd1": -1.37, "Pd2": -1.91}, "mean_basin_volumes_Å3": {"Ca": 15.5, "Pd": 36.9}}, "ground_state": {"method": "r²SCAN", "program": "our DFT code", "energy_above_hull_meV_per_atom": 34, "magnetic_order": "none"}, "notes_on_the_results": {"notes": ["The remaining notes are on the crystal's structure and ground state.", "Another structure of this formula, one built by analogy with a form of Ca₄Rh₃, in space group C2/c, lies 29 meV per atom below the crystal."]}, "run_times": {"this_property": ["Our DFT code, r²SCAN single point with Bader charges (7 atoms, 500 k-points): 14 s on 4 vCPUs (AMD EPYC)."]}}